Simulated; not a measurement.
{"formula": "BaSbTe2F", "space_group": "P4/nmm", "property": "relaxed structure and formation energy", "method": {"name": "r²SCAN+rVV10", "program": "dft", "known_error": "On compounds with a large volume per atom in our tests, it missed measured formation enthalpies by 0.06 eV per atom and volumes by 1.7% on average. Its competing phases and elements may have used any of our builds. Put on one zero, their energies agreed within 0.13 meV per atom in nine of ten, but about one magnetic run in fifty ended in another state."}, "notes": ["The values with spin–orbit coupling rest on a further run, with no atom moved. All the others leave it out.", "The hull is built from a list of measured and predicted phases of these elements, in the same method. Most of those were relaxed by a learned potential and then loosely by DFT, which in a few left the potential's cell as it was.", "A label such as Te1 counts that element's sites, in the structure's order.", "The formation energy is relative to bcc Ba, rhombohedral Sb, trigonal Te and F₂ molecules.", "Our list of phases has no other structure of this formula, so none was compared.", "Its two gaps alone don't show whether spin–orbit coupling has inverted the bands.", "Without spin–orbit coupling, a narrow gap in r²SCAN+rVV10 of a compound of Sb, Te, Hg or Tl can be too wide as well as too narrow.", "With spin–orbit coupling a gap in r²SCAN+rVV10 is usually too narrow, unless the bands are inverted, so it needn't be nearer the real one than the gap without."], "caution": "Some of these results are doubtful; see the notes after them.", "structure": {"origin_choice": 2, "cell": {"a": 4.387, "c": 15.736}, "sites": [["Ba", "2c", 0.25, 0.25, 0.0946], ["Sb", "2c", 0.25, 0.25, 0.6269], ["Te", "2c", 0.25, 0.25, 0.3991], ["Te", "2c", 0.25, 0.25, 0.8018], ["F", "2a", 0.75, 0.25, 0]], "relaxed_in": "r²SCAN+rVV10", "before_relaxation": {"source": "a guess, made by putting other elements into a structure that a learned potential had relaxed, and scaling its cell", "space_group": "P4/nmm", "origin_choice": 2, "cell": {"a": 4.46, "c": 15.572}, "sites": [["Ba", "2c", 0.25, 0.25, 0.1056], ["Sb", "2c", 0.25, 0.25, 0.6251], ["Te", "2c", 0.25, 0.25, 0.3977], ["Te", "2c", 0.25, 0.25, 0.8008], ["F", "2a", 0.75, 0.25, 0]]}}, "values": {"formation_energy_eV_per_atom": -1.725, "energy_above_hull_meV_per_atom": 39, "cohesive_energy_eV_per_atom": 3.91, "band_gap_eV": 0.21, "gap_is_direct": true, "least_direct_gap_eV": 0.21, "density_g_per_cm3": 5.85, "volume_Å3_per_atom": 30.29, "magnetic_order": "none", "formation_energy_with_spin_orbit_eV_per_atom": -1.721, "band_gap_with_spin_orbit_eV": 0.07, "least_direct_gap_with_spin_orbit_eV": 0.07, "dimensions_of_bonding": 3, "is_polar": false, "nearest_neighbours_Å": {"Ba–F": 2.65, "Sb–Te": 2.75}, "neighbours": {"Ba": "4 F at 2.65 Å and 4 Te at 3.50 Å [BaF₄Te₄ square antiprism]", "Sb": "6 Te (1 at 2.75, 4 at 3.13 and 1 at 3.58 Å)", "Te1": "5 Sb (4 at 3.13 and 1 at 3.58 Å)", "Te2": "1 Sb at 2.75 Å and 4 Ba at 3.50 Å", "F": "4 Ba at 2.65 Å"}, "lowest_mixture_of_other_formulas": [{"formula": "Sb2Te3", "space_group": "R-3m", "share_of_atoms": 0.5, "formation_energy_eV_per_atom": -0.128, "structure_is_from": "the Materials Project"}, {"formula": "Ba2TeF2", "space_group": "I4/mmm", "share_of_atoms": 0.5, "formation_energy_eV_per_atom": -3.399, "structure_is_from": "Alexandria"}], "energy_above_that_mixture_meV_per_atom": 39}, "notes_on_the_results": {"notes": ["DFT reaches this structure both by itself and after a learned potential has taken the relaxation's first steps. No distortion of lower symmetry was looked for, except any that an order of spins or orbitals brings, so the crystal may be unstable against one.", "With a gap as narrow as this crystal's, r²SCAN+rVV10 can put the wrong valley lowest, as it does in Ge.", "Through its 4 Te and 4 F, Ba shares faces with 4 Ba, edges with 4 Ba, and corners with 4 Ba and 4 Sb. Through its 6 Te, Sb shares edges with 8 Sb, and corners with 4 Ba and 4 Sb (Sb–Te–Sb 165°).", "The strongest bonds, judged by their lengths, form a three-dimensional network, which would be layers without the Sb–Te bonds of 3.58 Å or more.", "No moments survive from a start with parallel spins.", "The band gap is direct, at a point near k = (0.47, 0, 0.12). The conduction bands are as low at a point near k = (0.48, 0, 0.47), to within 0.01 eV. Here k is in the reciprocal axes of the conventional cell."]}, "run_times": {"relaxation_and_ground_state": ["The learned potential PET-MAD, first guess at the structure, which DFT may not use (10 atoms): 14 s on 4 vCPUs (Intel Xeon).", "r²SCAN+rVV10 single point, 5 runs (10 atoms): from 10 s (36 k-points) to 15 s (36 k-points, spin-polarised, light settings) on 4 vCPUs (AMD EPYC), summing to 63 s.", "r²SCAN+rVV10 relaxation, 3 runs (10 atoms): from 16 s (32 k-points, 4 steps) to 29 s (64 k-points, 8 steps) on 4 vCPUs (AMD EPYC), summing to 63 s.", "r²SCAN+rVV10 relaxation (10 atoms, 144 k-points, 5 steps): 14 s on 16 vCPUs (AMD EPYC).", "r²SCAN+rVV10 single point with band energies, 2 runs (10 atoms, 72 k-points): 8 s (bands at 62 k-points) and 9 s (bands at 46 k-points) on 16 vCPUs (AMD EPYC).", "r²SCAN+rVV10 single point with band energies, 2 runs (10 atoms, 72 k-points): 16 s (bands at 30 k-points) and 21 s (bands at 41 k-points) on 4 vCPUs (AMD EPYC).", "r²SCAN+rVV10+SOC single point with band energies, 2 runs (10 atoms, 36 k-points): 15 s (bands at 14 k-points) and 3.3 min (with a search for the band edges over many further k-points) on 16 vCPUs (AMD EPYC).", "Together these used 77 vCPU-minutes."]}}